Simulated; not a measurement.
{"step": "Ti(N(CH3)2)(NH3)(Cp)* → Ti(N(CH3)2)(Cp)* + NH3*", "abbreviations": {"Cp": "cyclopentadienyl, C5H5"}, "face": "TiN(100)", "about": "Part of a network of reactions for the thermal atomic layer deposition of TiN on itself. The slab was cut from the crystal at rev-vdW-DF2's lattice (a = 4.230 Å), and is 6.4 Å thick, with its lowest 50% of atoms held and N and Ti outermost. In rev-vdW-DF2 it had the lowest surface energy of 6 endings with the film's own formula, of 6 low-index faces that aren't polar, each in its smallest cell. In rev-vdW-DF2's tests of this slab with Cl, CO and an adatom, a finer k-mesh than the energies' moved an energy of adsorption by up to 0.03 eV (1.4%), a wider cell (where the site was the same) by 0.010 eV (0.5%), and more held layers by 0.12 eV (6.2%), where the percentages are of those energies' mean size. Its low work function can bring the program's warning of density in the vacuum, but 7.5 Å more vacuum moved the energies of NH₃, NH₂ and Br by under 0.001 eV (0.1% of their binding). Vibrations are taken on a rigid slab, so by the reduced mass the stretch of a bond to one of its N, other than H's, can be a quarter or more too low.", "method": "Plane-wave PAW DFT in our DFT code. rev-vdW-DF2 made the structures and vibrations, from starts that learned potentials proposed, and r²SCAN+rVV10, optB88-vdW and RPBE are single points on those structures. optB88-vdW is close kin to rev-vdW-DF2, so their agreement shows little, and RPBE has no dispersion, so it binds large fragments too weakly. A star marks what is adsorbed. Each fragment is alone in its cell on a clean face, where a film that grows is crowded and rough. Energies are electronic, with no zero-point energy unless they say so. The slab is Ti60N60, with its lowest 60 atoms held, in a cell of 1.34 nm² by 25 Å, with a dipole correction. Its k-mesh is 2×2 shifted for structures and 2×2 shifted for energies, which are extrapolated from a Gaussian smearing of 0.2 eV. Each energy had a search for lower electronic states. rev-vdW-DF2's also tested for a magnet, and the other methods have spin only where it found one. Wavenumbers are with the slab held still, so by the reduced mass the stretch of a bond to one of its atoms is too low, by up to about half where that atom is much the lighter. Reactants and products are each at their lowest found, and apart, from runs that aren't among those timed here. Atoms count as bonded within 1.22 times the sum of their covalent radii plus 0.1 Å, and hollows of different stacking aren't told apart.", "search": "The learned potential PET-MAD began 18 scans and 40 guesses with the bonds half made, and refined the lowest, which it also tried at 24 other places. Another learned potential climbed from 32 copies of the lowest tops. DFT tried 3 of the lowest paths, and a lower one may exist. Moves between sites and conformers are taken to be faster than the step. One calculator jumped between all these structures, which is the likely cause of any warning on its trajectory's energy.", "known_errors": ["Against 15 barriers of small molecules on Ru, Rh, Ir and NiAl, derived from measurements (three are those of functionals that match molecular beams, one of them RPBE), the mean absolute error was 0.41 eV (46% of the mean size) in rev-vdW-DF2, 0.50 (55%) in r²SCAN+rVV10, 0.35 (39%) in optB88-vdW and 0.16 (18%) in RPBE. On average rev-vdW-DF2 put the 7 from the gas 0.56 eV (77%) too low, the 5 splittings on the surface 0.29 eV (31%) too low and the 3 recombinations 0.28 eV (22%) too high. In rev-vdW-DF2, 29 differences between them of over 0.2 eV (0.87 on average) were 58% off, and 86% had the right sign. So rev-vdW-DF2 missed our pass mark (0.2 eV and 25%, with differences under 50% off and 85% right in sign). RPBE met it. Trends between faces are barely tested. No measured case had a halogen, a precursor or a large ligand, or was on Mo or a silicide.", "In all 26 whole reactions that were checked against tabulated enthalpies (of metal halides, carbonyls and RuO₄), all four methods put the way from the gaseous precursor to the film too far uphill, by a mean 1.6 to 1.9 eV a molecule (47% to 57% of the mean size). Their spread doesn't show this error, and how it's shared among the steps is unknown.", "A random 162 steps were searched again on PET-MAD alone, about three times as hard and from another seed. In rev-vdW-DF2 its top was over 0.1 eV lower (about 14% of a typical barrier) in 24, and that much higher in 11. Only 10 of the lower ones were converged saddles that lead to the products, and those were at most 0.5 eV lower.", "As a test of the program alone, VASP made r²SCAN+rVV10 single points on the same structures for 1099 steps of smaller fragments without spin. Its barriers differed from our DFT code's by a mean 0.004 eV (0.6% of their mean size), and by at most 0.03."], "outcome": "The top is a saddle that was converged on DFT's forces, with a negative curvature along its mode. DFT relaxations from its two sides gave the structures before and after it. Those could stop at 0.05 eV/Å, so either may be a shelf and no true minimum.", "top_above_the_reactants_eV": {"rev-vdW-DF2": 0.06, "r²SCAN+rVV10": 0.0, "optB88-vdW": 0.04, "RPBE": -0.02, "range": "0.08 eV, of values near zero (0.06 eV without RPBE)"}, "reaction_energy_eV": {"rev-vdW-DF2": -0.41, "r²SCAN+rVV10": -0.37, "optB88-vdW": -0.42, "RPBE": -0.55, "range": "0.18 eV, 41% of their mean size (0.05 eV without RPBE)", "signs": "agree"}, "rates": {"about": "By transition-state theory, at kT/h over the highest in free energy of the top and the two sides, with no tunnelling, diffusion or count of equivalent paths. Where two fragments meet, a constant is per site, and is to be multiplied by both coverages. The adsorbate's atoms vibrate harmonically on a rigid slab, with imaginary modes and those under 50 cm⁻¹ raised to that, which understates the entropy of what is loosely bound.", "°C": [200, 300, 400], "forward": {"rev-vdW-DF2_zero_point_change_to_the_top_eV": -0.02, "rev-vdW-DF2_prefactor_over_the_top_at_300_°C_per_s": "4.5e+12", "log10_rate_constant_per_s": {"rev-vdW-DF2": [12.2, 12.3, 12.4], "r²SCAN+rVV10": [12.8, 12.8, 12.8], "optB88-vdW": [12.4, 12.4, 12.5], "RPBE": [13.0, 13.0, 13.0], "range": [0.8, 0.7, 0.6], "range_without_RPBE": [0.6, 0.5, 0.4]}}, "backward": {"rev-vdW-DF2_zero_point_change_to_the_top_eV": 0.0, "rev-vdW-DF2_prefactor_over_the_top_at_300_°C_per_s": "6.5e+11", "log10_rate_constant_per_s": {"rev-vdW-DF2": [6.8, 7.7, 8.3], "r²SCAN+rVV10": [7.9, 8.6, 9.1], "optB88-vdW": [6.9, 7.8, 8.4], "RPBE": [6.2, 7.2, 7.9], "range": [1.7, 1.4, 1.2], "range_without_RPBE": [1.1, 0.9, 0.8]}}}, "in_rev-vdW-DF2": {"apart": {"Ti(N(CH3)2)(NH3)(Cp)*": "Ti to 1 N and 4 Ti; N to 1 Ti (×2)", "Ti(N(CH3)2)(Cp)*": "Ti to 1 N and 4 Ti; N to 1 Ti", "NH3*": "N to 1 Ti"}, "along_the_path": {"before": {"eV_against_the_top_on_the_structures_mesh": -0.06, "parting_Ti1–N21_Å": 2.34, "bonded": "Ti to 1 N and 4 Ti; N to 1 Ti (×2)"}, "top": {"eV_against_the_top_on_the_structures_mesh": 0.0, "parting_Ti1–N21_Å": 2.75, "bonded": "Ti to 1 N and 4 Ti; N to 1 Ti (×2)"}, "after": {"eV_against_the_top_on_the_structures_mesh": -0.02, "parting_Ti1–N21_Å": 3.12, "bonded": "Ti to 1 N and 4 Ti; N to 1 Ti (×2)"}}, "at_the_top": {"bonds_to_the_slab_Å": {"Ti1–N(s)": [2.01], "Ti1–Ti(s)": [2.9, 2.92, 3.15, 3.21], "N6–Ti(s)": [2.23], "N21–Ti(s)": [2.44]}, "own_bonds_Å": {"Ti1–N6": 2.12, "C2–N6": 1.47, "N6–C7": 1.47, "Ti1–C11": 2.34, "Ti1–C13": 2.37, "C11–C13": 1.43, "Ti1–C15": 2.4, "C13–C15": 1.42, "Ti1–C17": 2.41, "C15–C17": 1.42, "Ti1–C19": 2.38, "C11–C19": 1.42, "C17–C19": 1.42}, "bader_charge_e": 0.1, "bader_charges_e": {"Ti1": 1.42, "C2": 0.31, "N6": -1.15, "C7": 0.31, "C11": -0.17, "C13": -0.2, "C15": -0.15, "C17": -0.15, "C19": -0.14, "N21": -1.13}, "work_function_eV": {"clean": 3.18, "with_it": 2.83}, "d_band_centre_of_the_bonded_atoms_when_clean_eV": 0.79, "moment_of_the_cell_μB": 1.03, "largest_move_of_a_slab_atom_Å": 0.15, "wavenumbers_cm-1": "53i 53 70 82 94 111 138 168 176 190 197 213 234 252 259 294 309 329 333 369 422 469 498 504 589 592 743 752 775 810 822 850 867 912 980 994 1019 1038 1045 1059 1099 1107 1107 1125 1198 1234 1342 1354 1362 1388 1406 1411 1418 1432 1444 1457 1552 1583 2804 2818 2854 2875 3012 3027 3089 3112 3127 3129 3149 3233 3378 3439", "structure_Å": "Ti1 0.00 0.00 2.06; C2 2.28 1.90 2.79; H3 2.26 1.87 3.90; H4 2.82 2.84 2.50; H5 2.86 1.04 2.42; N6 0.93 1.89 2.23; C7 0.21 3.02 2.84; H8 -0.79 3.13 2.42; H9 0.15 2.91 3.94; H10 0.76 3.97 2.65; C11 0.86 -1.97 2.99; H12 1.59 -2.60 2.48; C13 -0.56 -2.12 2.95; H14 -1.12 -2.88 2.40; C15 -1.12 -1.16 3.84; H16 -2.18 -1.05 4.06; C17 -0.06 -0.42 4.43; H18 -0.17 0.38 5.15; C19 1.16 -0.93 3.91; H20 2.16 -0.57 4.16; N21 -2.47 1.18 2.32; H22 -2.00 1.45 3.19; H23 -3.01 0.33 2.50; H24 -3.14 1.93 2.08; Ti(s) -1.35 -1.84 -0.11; Ti(s) 1.63 -1.10 -0.09; Ti(s) -2.10 1.14 -0.09; Ti(s) 0.87 1.88 -0.01; N(s) -0.24 0.02 0.06"}}, "notes": ["Whatever has over nine atoms other than H is in a wider cell than the rest. Each energy is taken against its own cell's clean slab."], "run_times": ["a search for a fragment's poses with the learned potential PET-MAD (144 atoms): 1,843 s on 16 vCPUs (Intel Xeon).", "a search for a step's saddles with the learned potential PET-MAD (144 atoms): 3,900 s on 16 vCPUs (AMD EPYC).", "rev-vdW-DF2 search for a saddle and its ends in our DFT code, with the learned potential PET-MAD choosing the steps, 2 runs (144 atoms): 3,564 to 17,422 s each on 16 vCPUs (Intel Xeon).", "rev-vdW-DF2 relaxation of a slab in our DFT code (120 atoms): 53 s on 16 vCPUs (AMD EPYC).", "rev-vdW-DF2 single point on a slab in our DFT code, with a search for lower electronic states, 3 runs (120 to 144 atoms): 85 to 949 s each on 16 vCPUs (AMD EPYC, Intel Xeon).", "r²SCAN+rVV10 single point on a slab in our DFT code, with a search for lower electronic states, 2 runs (120 to 144 atoms): 297 to 740 s each on 16 vCPUs (AMD EPYC, Intel Xeon).", "optB88-vdW single point on a slab in our DFT code, with a search for lower electronic states, 2 runs (120 to 144 atoms): 63 to 1,372 s each on 16 vCPUs (AMD EPYC, Intel Xeon).", "RPBE single point on a slab in our DFT code, with a search for lower electronic states, 2 runs (120 to 144 atoms): 45 to 391 s each on 16 vCPUs (AMD EPYC, Intel Xeon).", "searches for saddles and their ends with a learned potential, and not DFT (144 atoms): 41 s on one shared H100.", "rev-vdW-DF2 force constants of an adsorbate by finite differences in our DFT code, 4 runs (144 atoms): 2,027 to 5,916 s each on 16 vCPUs (AMD EPYC, Intel Xeon)."]}